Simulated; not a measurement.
{"formula": "Ti3CS3", "space_group": "P2_1/m", "property": "Bader charges", "method": {"name": "r²SCAN, with Bader's analysis of the density", "program": "our DFT code", "known_error": "In our tests on over 100 crystals, our DFT code's and VASP's mean charges of an element differed by 0.01 e in the median, and by about 0.3 e at most, in perchlorates, where our DFT code's match a calculation with all the electrons."}, "notes": ["Sites are numbered by element in the order of the structure's list, and are given only where an element's atoms differ by 0.05 e or more.", "A Bader charge is not an oxidation state: in a salt it's usually smaller, and in an alloy it also counts how the atoms share the space.", "Our own script averages the atoms' charges, and gives any maximum of the density on a bond between two like atoms of a non-metal or metalloid to those atoms.", "Electrons between the atoms, as in an electride, count as an atom's unless the density has a maximum there."], "values": {"mean_charges_e": {"Ti": 1.73, "C": -2.02, "S": -1.06}, "charges_of_unlike_sites_e": {"Ti1": 1.69, "Ti2": 1.78, "Ti3": 1.73, "S1": -1.05, "S2": -1.16, "S3": -0.95}, "mean_basin_volumes_Å3": {"Ti": 8.8, "C": 14.0, "S": 22.1}}, "structure": {"cell": {"a": 6.842, "b": 3.29, "c": 9.484, "beta": 90.79}, "sites": [["Ti", "2e", 0.1, 0.25, 0.3895], ["Ti", "2e", 0.119, 0.25, 0.8446], ["Ti", "2e", 0.6763, 0.25, 0.3777], ["C", "2e", 0.1181, 0.25, 0.6215], ["S", "2e", 0.1318, 0.25, 0.1281], ["S", "2e", 0.6225, 0.25, 0.6259], ["S", "2e", 0.6308, 0.25, 0.1306]], "relaxed_in": "r²SCAN", "starting_structure": "a calculated one from the Alexandria database"}, "ground_state": {"method": "r²SCAN", "program": "our DFT code", "energy_above_hull_meV_per_atom": 50, "magnetic_order": "none"}, "run_times": {"this_property": ["Our DFT code, r²SCAN single point with Bader charges (14 atoms, 432 k-points): 13 s on 16 vCPUs (AMD EPYC)."]}}